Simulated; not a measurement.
{"formula": "Sr8Pd2Au", "space_group": "C2/m", "property": "Bader charges", "method": {"name": "r²SCAN, with Bader's analysis of the density", "program": "our DFT code", "known_error": "In our tests on over 100 crystals, our DFT code's and VASP's mean charges of an element differed by 0.01 e in the median, and by about 0.3 e at most, in perchlorates, where our DFT code's match a calculation with all the electrons."}, "notes": ["Sites are numbered by element in the order of the structure's list, and are given only where an element's atoms differ by 0.05 e or more.", "A Bader charge is not an oxidation state: in a salt it's usually smaller, and in an alloy it also counts how the atoms share the space.", "Our own script averages the atoms' charges, and gives any maximum of the density on a bond between two like atoms of a non-metal or metalloid to those atoms.", "Electrons between the atoms, as in an electride, count as an atom's unless the density has a maximum there.", "The values leave out spin–orbit coupling."], "values": {"mean_charges_e": {"Sr": 0.94, "Pd": -2.51, "Au": -2.48}, "charges_of_unlike_sites_e": {"Sr1": 0.75, "Sr2": 0.87, "Sr3": 1.06}, "mean_basin_volumes_Å3": {"Sr": 34.5, "Pd": 59.5, "Au": 64.2}}, "structure": {"cell": {"a": 13.555, "b": 9.496, "c": 7.471, "beta": 107.22}, "sites": [["Sr", "4i", 0.1378, 0, 0.7431], ["Sr", "4i", 0.4193, 0, 0.2395], ["Sr", "8j", 0.1477, 0.2121, 0.2614], ["Pd", "4i", 0.3069, 0, 0.5406], ["Au", "2a", 0, 0, 0]], "relaxed_in": "r²SCAN", "starting_structure": "a calculated one from the Alexandria database"}, "ground_state": {"method": "r²SCAN", "program": "our DFT code", "energy_above_hull_meV_per_atom": 31, "magnetic_order": "none"}, "run_times": {"this_property": ["Our DFT code, r²SCAN single point with Bader charges (11 atoms, 196 k-points): 20 s on 16 vCPUs (AMD EPYC)."]}}